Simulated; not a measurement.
{"formula": "Pd3Cu3Ag", "space_group": "P6_3/m", "property": "orbital make-up of the electronic states", "method": {"name": "r²SCAN, with Löwdin's projections of the states", "program": "our DFT code", "known_error": "In our tests on 61 crystals, our DFT code and VASP agreed within 0.05 eV on a centre and 1 point on a share nine times in ten, but another choice of orbitals often changes a share by 10 to 60% of itself, and typically moves a centre by 0.1 eV, or by 0.3 for an early metal's d and 0.7 for a metal's p."}, "notes": ["Our DFT code projects the states on free atoms' orbitals, made orthogonal by Löwdin's method, and our own script averages over energy, so counts and shares are approximate.", "A shell's centre is the mean energy of the middle 80% of its filled states, over all its element's atoms, and its marks are the means around their 10% and 90% points. Its count includes its share of the bonds, so a formally empty shell has one too.", "Energies are from the Fermi level, and states are counted down to −12 eV. A shell may have gaps between its marks, so its centre is a mean and needn't be a level. Weight in a distant band can pull a mark far out, and the centre too.", "Densities of states are of both spins, and are converged to about 5%, except beside narrow peaks and in dips. Those at the Fermi level are averaged over about 0.1 eV, so beside a steep edge they take in its tail.", "The rest of the states lies in shells that aren't named, such as most elements' outer s, or in no orbital, as between the atoms. Most metals' empty p shells aren't projected on, so their neighbours' counts and shares take in part of that weight."], "structure": {"cell": {"a": 7.12, "c": 4.421}, "sites": [["Pd", "6h", 0.0315, 0.2407, 0.25], ["Cu", "6h", 0.4761, 0.3804, 0.25], ["Ag", "2c", "1/3", "2/3", 0.25]], "relaxed_in": "r²SCAN", "starting_structure": "a calculated one from the Alexandria database"}, "values": {"filled_shells": {"Pd 4d": {"electrons_per_atom": 9.4, "centre_eV": -2.52, "lower_mark_eV": -4.6, "upper_mark_eV": -0.6}, "Cu 3d": {"electrons_per_atom": 9.8, "centre_eV": -2.23, "lower_mark_eV": -3.8, "upper_mark_eV": -1.1}, "Ag 4d": {"electrons_per_atom": 9.8, "centre_eV": -4.82, "lower_mark_eV": -5.7, "upper_mark_eV": -2.3}}, "states_at_the_fermi_level_per_eV_per_atom": 0.47, "mean_states_per_eV_per_atom_in_ranges_from_the_fermi_level": {"−1.5 to 0 eV": 1.54, "−0.3 to 0 eV": 0.56, "0 to 0.3 eV": 0.29, "0 to 1.5 eV": 0.29}, "shares_at_the_fermi_level_percent": {"Pd 4d": 61, "Cu 3d": 11, "Ag 4d": 1, "the rest": 27}, "states_at_the_fermi_level_per_eV_per_atom_of_its_element": {"Pd 4d": 0.66, "Cu 3d": 0.12, "Ag 4d": 0.042}}, "ground_state": {"method": "r²SCAN", "program": "our DFT code", "energy_above_hull_meV_per_atom": 71, "magnetic_order": "none"}, "notes_on_the_results": {"notes": ["Within 1.5 eV of the Fermi level the density of states, per eV and atom and averaged over about 0.1 eV, is highest (2.65) at the lower end of that range. Within 1.5 eV of the Fermi level it is lowest (0.24) at +0.50 eV."]}, "run_times": {"this_property": ["Our DFT code, r²SCAN single point with density of states (14 atoms, 288 k-points, 1,815-point k-mesh for the density of states): 45 s on 16 vCPUs (Intel Xeon)."]}}